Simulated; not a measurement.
{"material": "amorphous Si₄₅N₃₀C₂₅ at 2.381 g/cm³", "family": "covalent amorphous films", "design": {"base": "Si", "second": "N", "second_percent": 30, "third": "C", "third_percent": 25, "fourth": null, "fourth_percent": 0, "packing": 84}, "nominal_atomic_percent": {"C": 25.0, "N": 30.0, "Si": 45.0}, "method": "One cell of this glass, which learned potentials quenched from the melt and DFT then relaxed. One cell's values scatter about the glass's. Springs hindered gas molecules from forming while it was hot, and where there is Si they also hinder any O from bonding to C or H. The density is an input. So fast a quench leaves far more dangling bonds than a real film has, and the composition may really crystallise or unmix. VASP then calculated the cells in r²SCAN+rVV10 at one k-point, without spin. A cell counts as relaxed if no force is over 0.15 eV/Å. A learned potential proposes how the ions follow a strain or a field, and directions in which it slides are pinned. That can leave one cell's modulus a fifth too high. The moduli are Voigt's averages, an upper bound. Neighbours are counted within 0.4 Å of the sum of their covalent radii but not across four-membered rings, and their means are over the atoms other than hydrogen. The mean bond length averages each kind of bond's median, and leaves out bonds to hydrogen. The formation energy is from the elements' crystals and molecules, whose runs had their own cutoff and k-meshes, with no correction. The electrons' responses are plain r²SCAN's. The spectrum is of independent electrons on a finer mesh, with the empty bands raised by HSE06's shift. The index is at 633 nm, from ε∞ in a finite field, with that spectrum's dispersion. A defect's absorption can pull a cell's index below √ε∞.", "check_against_measurements": {"summary": "Against measurements on deposited films, at their measured densities, this method's mean error, and its root-mean-square error in a change, were: Young's modulus 15% high and 31% (9 cases, and 4 with no value); index 31% high and 76% (10 cases, and 7 with no value); dielectric constant κ 4% low and 23% (13 cases, and 1 with no value). Over amorphous materials of all sorts, they were 1% high and 2% for 50 bond lengths, and 1% high and 13% for 53 coordination numbers. The index did no better than predicting no change. No formation energy or thermal conductivity was compared.", "properties": {"Young's modulus": {"bar": "missed, with an error in a change of 31%, against a bar of 22% and 143% for predicting no change", "least_change_taken_as_resolved": "37%"}, "dielectric constant κ": {"bar": "missed, with an error in a change of 23%, against a bar of 15% and 40% for predicting no change", "least_change_taken_as_resolved": "27%"}, "mean bond length": {"bar": "missed, with an error in a change of 2.7% among films, against a bar of 2% and 22% for predicting no change", "least_change_taken_as_resolved": "4%"}, "mean coordination number": {"bar": "missed, with an error in a change of 13% (15% among films), against a bar of 10% and 69% for predicting no change", "least_change_taken_as_resolved": "17%"}}, "failed": {"refractive index": "an error in a change of 76%, against a bar of 3.5% and 18% for predicting no change"}}, "atoms_in_the_cell": {"C": 25, "N": 30, "Si": 45}, "density_g_per_cm3": 2.381, "youngs_modulus_gpa": 206.872, "mean_coordination": 3.64, "mean_bond_length_angstrom": 1.848, "formation_energy_ev_per_atom": -0.335, "pressure_gpa": -12.233, "bulk_modulus_gpa": 101.621, "shear_modulus_gpa": 89.114, "failures": [], "structure_from_the_learned_potential": {"cubic_cell_side_angstrom": 11.144, "positions_angstrom": {"C": [[4.143, 4.972, 4.416], [10.885, 2.734, 2.5], [8.94, 0.385, 7.463], [0.112, 4.123, 11.004], [7.635, 3.861, 10.227], [8.378, 4.009, 0.529], [4.62, 10.611, 2.289], [8.03, 10.187, 1.164], [9.847, 2.042, 4.917], [2.78, 10.611, 8.008], [6.79, 1.377, 5.292], [5.261, 4.561, 1.342], [8.434, 6.827, 10.538], [7.176, 0.664, 3.818], [1.447, 3.558, 4.818], [10.027, 2.757, 8.313], [1.705, 1.056, 3.753], [3.77, 7.544, 0.962], [3.64, 2.032, 6.563], [9.414, 1.209, 11.128], [5.447, 6.13, 9.659], [5.582, 7.437, 3.243], [4.856, 8.853, 9.186], [4.509, 2.082, 3.394], [10.863, 5.734, 0.186]], "N": [[1.758, 2.513, 8.801], [1.052, 6.247, 0.741], [1.811, 8.713, 10.16], [0.503, 5.521, 8.66], [6.159, 8.329, 0.624], [9.848, 5.015, 4.608], [2.535, 3.807, 1.894], [2.871, 5.03, 10.261], [3.034, 7.26, 8.2], [7.067, 2.473, 7.966], [10.397, 8.315, 9.015], [4.679, 3.162, 9.403], [8.288, 7.764, 6.95], [0.723, 1.14, 6.66], [8.137, 8.933, 4.193], [7.631, 3.648, 3.322], [8.354, 6.325, 2.503], [9.913, 11.0, 2.791], [2.957, 4.649, 7.388], [10.823, 9.568, 0.412], [6.648, 1.837, 1.33], [5.83, 11.059, 7.532], [7.268, 6.126, 4.869], [4.218, 11.123, 5.143], [9.021, 10.094, 7.05], [5.588, 6.721, 6.623], [7.808, 5.241, 7.924], [6.467, 0.67, 10.057], [0.161, 11.126, 9.187], [7.666, 9.376, 9.427]], "Si": [[1.531, 2.825, 2.947], [3.013, 9.01, 8.845], [5.748, 0.929, 2.549], [4.976, 8.903, 1.917], [7.339, 6.34, 6.676], [1.809, 4.634, 0.484], [10.827, 1.123, 3.496], [2.863, 4.44, 5.612], [2.04, 7.588, 0.303], [5.039, 7.705, 10.636], [3.503, 0.309, 3.563], [10.027, 2.947, 0.779], [6.147, 10.32, 9.077], [7.265, 5.648, 9.61], [8.873, 8.819, 8.306], [4.073, 0.105, 6.898], [10.726, 3.649, 4.36], [6.274, 2.405, 9.51], [3.307, 3.055, 8.139], [7.428, 7.401, 3.511], [2.228, 5.759, 8.565], [8.987, 5.82, 0.877], [4.783, 7.144, 8.144], [1.859, 1.823, 5.538], [0.214, 9.528, 10.0], [0.361, 3.693, 9.107], [6.996, 3.512, 1.66], [4.917, 1.663, 5.15], [8.259, 10.47, 3.084], [9.834, 0.995, 9.231], [4.869, 6.309, 1.922], [8.313, 3.586, 8.457], [8.434, 9.043, 5.858], [1.429, 0.702, 8.219], [7.718, 8.692, 11.091], [5.344, 6.297, 4.866], [7.544, 0.73, 0.305], [4.562, 4.626, 10.392], [8.417, 5.121, 3.832], [8.058, 2.228, 4.274], [4.111, 3.821, 2.77], [10.198, 1.619, 6.692], [7.164, 1.001, 7.063], [10.38, 6.654, 9.701], [9.836, 10.733, 1.025]]}}, "structure_relaxed_by_dft": {"cubic_cell_side_angstrom": 11.144, "positions_angstrom": {"C": [[4.157, 4.965, 4.44], [10.887, 2.737, 2.499], [8.934, 0.384, 7.502], [0.109, 4.12, 10.998], [7.63, 3.859, 10.222], [8.368, 3.999, 0.518], [4.592, 10.643, 2.262], [7.97, 10.145, 1.171], [9.843, 2.028, 4.92], [2.788, 10.618, 8.013], [6.789, 1.379, 5.291], [5.314, 4.611, 1.309], [8.441, 6.806, 10.548], [7.165, 0.677, 3.826], [1.457, 3.565, 4.809], [10.026, 2.758, 8.315], [1.686, 1.066, 3.751], [3.791, 7.575, 0.94], [3.632, 2.003, 6.583], [9.39, 1.192, 11.126], [5.433, 6.139, 9.636], [5.603, 7.455, 3.263], [4.856, 8.883, 9.202], [4.497, 2.112, 3.381], [10.883, 5.751, 0.193]], "N": [[1.751, 2.503, 8.798], [1.061, 6.259, 0.748], [1.804, 8.728, 10.18], [0.503, 5.516, 8.669], [6.182, 8.054, 0.718], [9.843, 4.991, 4.629], [2.551, 3.818, 1.882], [2.867, 5.043, 10.245], [3.032, 7.275, 8.214], [7.065, 2.474, 7.965], [10.385, 8.288, 9.034], [4.669, 3.156, 9.405], [8.287, 7.771, 6.956], [0.721, 1.134, 6.661], [8.159, 8.943, 4.199], [7.637, 3.648, 3.31], [8.357, 6.32, 2.511], [9.872, 11.011, 2.772], [2.94, 4.637, 7.383], [10.764, 9.548, 0.394], [6.646, 1.83, 1.329], [5.819, 11.054, 7.532], [7.285, 6.122, 4.876], [4.217, 0.004, 5.123], [9.002, 10.101, 7.092], [5.596, 6.738, 6.613], [7.81, 5.243, 7.928], [6.462, 0.668, 10.053], [0.16, 11.119, 9.19], [7.633, 9.335, 9.461]], "Si": [[1.545, 2.847, 2.946], [3.006, 9.024, 8.86], [5.739, 0.948, 2.554], [4.918, 8.9, 1.978], [7.345, 6.351, 6.675], [1.816, 4.644, 0.481], [10.821, 1.116, 3.492], [2.855, 4.485, 5.599], [2.064, 7.585, 0.308], [5.002, 7.715, 10.603], [3.478, 0.35, 3.543], [10.017, 2.941, 0.78], [6.127, 10.327, 9.085], [7.253, 5.649, 9.614], [8.854, 8.801, 8.332], [4.072, 0.107, 6.886], [10.717, 3.627, 4.353], [6.261, 2.405, 9.508], [3.309, 3.048, 8.139], [7.448, 7.415, 3.542], [2.241, 5.753, 8.564], [8.992, 5.802, 0.889], [4.781, 7.148, 8.126], [1.863, 1.828, 5.543], [0.205, 9.519, 9.995], [0.365, 3.683, 9.109], [6.99, 3.516, 1.65], [4.91, 1.691, 5.145], [8.229, 10.457, 3.091], [9.83, 0.985, 9.242], [5.213, 6.463, 1.704], [8.317, 3.583, 8.453], [8.462, 9.061, 5.87], [1.434, 0.699, 8.222], [7.736, 8.613, 11.109], [5.339, 6.298, 4.85], [7.527, 0.718, 0.304], [4.564, 4.626, 10.387], [8.419, 5.113, 3.837], [8.057, 2.232, 4.271], [4.129, 3.9, 2.772], [10.201, 1.628, 6.703], [7.15, 0.996, 7.064], [10.426, 6.614, 9.667], [9.791, 10.717, 1.013]]}}, "run_times": ["melt and quenches on learned NEPs in LAMMPS, and an anneal on PET-MAD-S 1.6, 6 runs (100 atoms): 2,411 to 4,282 s each on 4 vCPUs (AMD EPYC, Intel Xeon).", "r²SCAN+rVV10 relaxation in VASP, 6 runs (100 atoms): 378 to 945 s each on 16 vCPUs (AMD EPYC, Intel Xeon).", "r²SCAN response to a field in VASP, with no result: 102 s on 16 vCPUs (AMD EPYC).", "r²SCAN+rVV10 elastic constants in VASP, 6 runs (100 atoms): 896 to 2,249 s each on 16 vCPUs (AMD EPYC, Intel Xeon).", "HSE06 levels in VASP, 4 runs (100 atoms): 131 to 910 s each on 16 vCPUs (AMD EPYC).", "r²SCAN optical spectrum in VASP, 4 runs (100 atoms): 486 to 721 s each on 16 vCPUs (AMD EPYC).", "r²SCAN response to a field in VASP, 3 runs (100 atoms): 1,287 to 2,274 s each on 16 vCPUs (AMD EPYC, Intel Xeon).", "r²SCAN response to a field in VASP (again, by damped steps, as the Born charges had missed their sum rule), with no result: 12,144 s on 16 vCPUs (AMD EPYC).", "r²SCAN+rVV10 force constants in VASP, 3 runs (100 atoms): 585 to 718 s each on 16 vCPUs (AMD EPYC, Intel Xeon).", "r²SCAN response to a field in VASP (again, by damped steps, as the Born charges had missed their sum rule), 2 runs (100 atoms): 1,168 to 2,262 s each on 16 vCPUs (AMD EPYC, Intel Xeon)."]}